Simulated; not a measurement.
{"formula": "RbTlCaCl4", "space_group": "I4mm", "property": "Bader charges", "method": {"name": "r²SCAN+rVV10, with Bader's analysis of the density", "program": "our DFT code", "known_error": "In our tests on over 100 crystals, our DFT code's and VASP's mean charges of an element differed by 0.01 e in the median, and by about 0.3 e at most, in perchlorates, where our DFT code's match a calculation with all the electrons."}, "notes": ["A Bader charge is not an oxidation state: in a salt it's usually smaller, and in an alloy it also counts how the atoms share the space.", "Our own script averages the atoms' charges, and gives any maximum of the density on a bond between two like atoms of a non-metal or metalloid to those atoms.", "The values leave out spin–orbit coupling.", "The remaining notes are on the crystal's structure and ground state.", "Without spin–orbit coupling, the gap in r²SCAN+rVV10 of a halide of Tl or Pb is typically about 10% too narrow.", "With spin–orbit coupling a gap in r²SCAN+rVV10 is usually too narrow, so it needn't be nearer the real one than the gap without."], "structure": {"cell": {"a": 5.267, "c": 16.111}, "sites": [["Rb", "2a", 0, 0, 0], ["Tl", "2a", 0, 0, 0.2837], ["Ca", "2a", 0, 0, 0.6399], ["Cl", "2a", 0, 0, 0.47], ["Cl", "2a", 0, 0, 0.8057], ["Cl", "4b", 0, 0.5, 0.1379]], "relaxed_in": "r²SCAN+rVV10", "starting_structure": "a calculated one from the Alexandria database"}, "values": {"mean_charges_e": {"Rb": 0.88, "Tl": 0.79, "Ca": 1.57, "Cl": -0.81}, "mean_basin_volumes_Å3": {"Rb": 29.4, "Tl": 35.3, "Ca": 12.2, "Cl": 34.9}}, "ground_state": {"method": "r²SCAN+rVV10", "program": "our DFT code", "energy_above_hull_meV_per_atom": 53, "magnetic_order": "none"}, "notes_on_the_results": {"notes": ["The basins leave out 3% of the cell, where the density is under 0.001 electrons per bohr³."]}, "run_times": {"this_property": ["Our DFT code, r²SCAN+rVV10 single point with Bader charges (7 atoms, 200 k-points): 25 s on 4 vCPUs (Intel Xeon)."]}}